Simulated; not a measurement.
{"step": "MoO(OH)Cl2* + H* → MoOCl2* + H2O*", "face": "Mo(111)", "about": "Part of a network of reactions for the thermal atomic layer deposition of Mo on itself. The slab was cut from the crystal at rev-vdW-DF2's lattice (a = 3.149 Å), and is 9.7 Å thick, with its lowest 50% of atoms held. In rev-vdW-DF2 its surface energy is 8% above that of the lowest face that was tried, (110). In rev-vdW-DF2's tests of this slab with Cl, CO and an adatom, a finer k-mesh than the energies' moved an energy of adsorption by up to 0.03 eV (1.5%), a wider cell (where the site was the same) by 0.010 eV (0.6%), and more held layers by 0.06 eV (3.7%), where the percentages are of those energies' mean size.", "method": "Plane-wave PAW DFT in our DFT code. rev-vdW-DF2 made the structures and vibrations, from starts that learned potentials proposed, and r²SCAN+rVV10, optB88-vdW and RPBE are single points on those structures. optB88-vdW is close kin to rev-vdW-DF2, so their agreement shows little, and RPBE has no dispersion, so it binds large fragments too weakly. A star marks what is adsorbed. Each fragment is alone in its cell on a clean face, where a film that grows is crowded and rough. Energies are electronic, with no zero-point energy unless they say so. The slab is Mo84, with its lowest 42 atoms held, in a cell of 1.20 nm² by 27.5 Å, with a dipole correction. Its k-mesh is 2×2 shifted for structures and 3×3 shifted for energies, which are extrapolated from a Gaussian smearing of 0.2 eV. Each energy had a search for lower electronic states. rev-vdW-DF2's also tested for a magnet, and the other methods have spin only where it found one. Wavenumbers are with the slab held still, so by the reduced mass the stretch of a bond to one of its atoms is too low, by up to about half where that atom is much the lighter. Reactants and products are each at their lowest found, and apart, from runs that aren't among those timed here. Atoms count as bonded within 1.22 times the sum of their covalent radii plus 0.1 Å, and hollows of different stacking aren't told apart.", "search": "The learned potential PET-MAD began 36 scans and 80 guesses with the bonds half made, and refined the lowest, which it also tried at 24 other places. Another learned potential climbed from 32 copies of the lowest tops. DFT tried 1 of the lowest paths, and a lower one may exist. Moves between sites and conformers are taken to be faster than the step. One calculator jumped between all these structures, which is the likely cause of any warning on its trajectory's energy.", "known_errors": ["Against 15 barriers of small molecules on Ru, Rh, Ir and NiAl, derived from measurements (three are those of functionals that match molecular beams, one of them RPBE), the mean absolute error was 0.41 eV (46% of the mean size) in rev-vdW-DF2, 0.50 (55%) in r²SCAN+rVV10, 0.35 (39%) in optB88-vdW and 0.16 (18%) in RPBE. On average rev-vdW-DF2 put the 7 from the gas 0.56 eV (77%) too low, the 5 splittings on the surface 0.29 eV (31%) too low and the 3 recombinations 0.28 eV (22%) too high. In rev-vdW-DF2, 29 differences between them of over 0.2 eV (0.87 on average) were 58% off, and 86% had the right sign. So rev-vdW-DF2 missed our pass mark (0.2 eV and 25%, with differences under 50% off and 85% right in sign). RPBE met it. Trends between faces are barely tested. No measured case had a halogen, a precursor or a large ligand, or was on Mo or a silicide.", "In all 26 whole reactions that were checked against tabulated enthalpies (of metal halides, carbonyls and RuO₄), all four methods put the way from the gaseous precursor to the film too far uphill, by a mean 1.6 to 1.9 eV a molecule (47% to 57% of the mean size). Their spread doesn't show this error, and how it's shared among the steps is unknown.", "A random 162 steps were searched again on PET-MAD alone, about three times as hard and from another seed. In rev-vdW-DF2 its top was over 0.1 eV lower (about 14% of a typical barrier) in 24, and that much higher in 11. Only 10 of the lower ones were converged saddles that lead to the products, and those were at most 0.5 eV lower.", "As a test of the program alone, VASP made r²SCAN+rVV10 single points on the same structures for 1099 steps of smaller fragments without spin. Its barriers differed from our DFT code's by a mean 0.004 eV (0.6% of their mean size), and by at most 0.03."], "outcome": "The top is a saddle that was converged on DFT's forces, with a negative curvature along its mode. DFT relaxations from its two sides gave the structures before and after it. Those could stop at 0.05 eV/Å, so either may be a shelf and no true minimum. It's the highest point of a path of several stages, not all of which DFT followed.", "top_above_the_reactants_eV": {"rev-vdW-DF2": 1.86, "r²SCAN+rVV10": 2.06, "optB88-vdW": 1.89, "RPBE": 1.67, "range": "0.39 eV, 21% of their mean size (0.20 eV without RPBE)"}, "reaction_energy_eV": {"rev-vdW-DF2": 0.98, "r²SCAN+rVV10": 1.15, "optB88-vdW": 0.98, "RPBE": 0.58, "range": "0.57 eV, 62% of their mean size (0.17 eV without RPBE)", "signs": "agree"}, "rates": {"about": "By transition-state theory, at kT/h over the highest in free energy of the top and the two sides, with no tunnelling, diffusion or count of equivalent paths. Where two fragments meet, a constant is per site, and is to be multiplied by both coverages. The adsorbate's atoms vibrate harmonically on a rigid slab, with imaginary modes and those under 50 cm⁻¹ raised to that, which understates the entropy of what is loosely bound.", "°C": [200, 300, 400], "forward": {"rev-vdW-DF2_zero_point_change_to_the_top_eV": -0.07, "rev-vdW-DF2_prefactor_over_the_top_at_300_°C_per_s": "1.4e+13", "log10_rate_constant_per_s": {"rev-vdW-DF2": [-5.9, -2.5, -0.2], "r²SCAN+rVV10": [-8.1, -4.4, -1.7], "optB88-vdW": [-6.3, -2.8, -0.4], "RPBE": [-4.0, -0.9, 1.2], "range": [4.1, 3.5, 2.9], "range_without_RPBE": [2.2, 1.9, 1.5]}}, "backward": {"rev-vdW-DF2_zero_point_change_to_the_top_eV": -0.17, "rev-vdW-DF2_prefactor_over_the_top_at_300_°C_per_s": "5.1e+11", "log10_rate_constant_per_s": {"rev-vdW-DF2": [4.2, 5.5, 6.5], "r²SCAN+rVV10": [3.8, 5.2, 6.2], "optB88-vdW": [3.9, 5.3, 6.3], "RPBE": [1.9, 3.6, 4.8], "range": [2.3, 1.9, 1.7], "range_without_RPBE": [0.4, 0.3, 0.3]}}}, "in_rev-vdW-DF2": {"apart": {"MoO(OH)Cl2*": "Mo to 7 Mo; Cl to 2 Mo (×2); O to 1 Mo; O to 2 Mo", "H*": "H to 2 Mo", "MoOCl2*": "Mo to 7 Mo; Cl to 1 Mo (×2); O to 2 Mo", "H2O*": "O to 1 Mo"}, "along_the_path": {"before": {"eV_against_the_top_on_the_structures_mesh": -0.93, "parting_Mo1–O4_Å": 1.96, "forming_O4–H7_Å": 2.31, "bonded": "Mo to 7 Mo; Cl to 1 Mo; Cl to 2 Mo; O to 2 Mo; H to 2 Mo"}, "top": {"eV_against_the_top_on_the_structures_mesh": 0.0, "parting_Mo1–O4_Å": 2.16, "forming_O4–H7_Å": 1.39, "bonded": "Mo to 7 Mo; Cl to 1 Mo; Cl to 2 Mo; O to 2 Mo"}, "after": {"eV_against_the_top_on_the_structures_mesh": -0.66, "parting_Mo1–O4_Å": 2.36, "forming_O4–H7_Å": 0.99, "bonded": "Mo to 7 Mo; Cl to 1 Mo; Cl to 2 Mo; O to 2 Mo"}}, "at_the_top": {"bonds_to_the_slab_Å": {"Mo1–Mo(s)": [2.6, 2.78, 2.87, 2.89, 3.0, 3.05, 3.21], "Cl2–Mo(s)": [2.39], "Cl3–Mo(s)": [2.5, 2.58], "O6–Mo(s)": [2.0, 2.09]}, "own_bonds_Å": {"Mo1–Cl2": 2.6, "Mo1–Cl3": 2.56, "Mo1–O4": 2.16, "O4–H5": 0.98, "Mo1–O6": 2.01, "Mo1–H7": 2.02}, "bader_charge_e": -1.73, "bader_charges_e": {"Mo1": 0.99, "Cl2": -0.55, "Cl3": -0.6, "O4": -1.06, "H5": 0.53, "O6": -1.04, "H7": 0.01}, "work_function_eV": {"clean": 4.27, "with_it": 4.56}, "d_band_centre_of_the_bonded_atoms_when_clean_eV": -0.17, "largest_move_of_a_slab_atom_Å": 0.26, "wavenumbers_cm-1": "1235i 80 105 114 142 151 159 178 191 204 245 277 336 368 427 447 521 646 774 1010 3625", "structure_Å": "Mo1 0.00 0.00 1.08; Cl2 2.09 -0.58 2.51; Cl3 0.76 2.35 1.77; O4 -1.47 0.18 2.65; H5 -1.30 0.90 3.29; O6 -0.25 -1.99 1.20; H7 -1.86 0.72 1.42; Mo(s) -0.08 0.03 -1.52; Mo(s) -2.65 0.53 -0.65; Mo(s) 0.74 -2.38 -0.60; Mo(s) 1.60 1.94 -0.64; Mo(s) -1.06 2.47 0.07; Mo(s) 2.59 -0.48 0.17; Mo(s) -1.89 -1.93 0.07"}}, "run_times": ["a search for a fragment's poses with the learned potential PET-MAD (90 atoms): 750 s on 16 vCPUs (AMD EPYC).", "a search for a step's saddles with the learned potential PET-MAD (91 atoms): 3,448 s on 16 vCPUs (AMD EPYC).", "rev-vdW-DF2 search for a saddle and its ends in our DFT code, with the learned potential PET-MAD choosing the steps (91 atoms): 1,191 s on 16 vCPUs (Intel Xeon).", "rev-vdW-DF2 relaxation of a slab in our DFT code (84 atoms): 71 s on 16 vCPUs (Intel Xeon).", "rev-vdW-DF2 single point on a slab in our DFT code, with a search for lower electronic states, 3 runs (84 to 91 atoms): 73 to 1,469 s each on 16 vCPUs (AMD EPYC, Intel Xeon).", "r²SCAN+rVV10 single point on a slab in our DFT code, with a search for lower electronic states, 2 runs (84 to 91 atoms): 220 to 251 s each on 16 vCPUs (AMD EPYC).", "optB88-vdW single point on a slab in our DFT code, with a search for lower electronic states, 2 runs (84 to 91 atoms): 70 to 86 s each on 16 vCPUs (AMD EPYC).", "RPBE single point on a slab in our DFT code, with a search for lower electronic states, 2 runs (84 to 91 atoms): 71 to 80 s each on 16 vCPUs (AMD EPYC).", "searches for saddles and their ends with a learned potential, and not DFT (91 atoms): 8 s on one shared H100.", "rev-vdW-DF2 force constants of an adsorbate by finite differences in our DFT code, 2 runs (91 atoms): 534 to 1,227 s each on 16 vCPUs (AMD EPYC, Intel Xeon)."]}